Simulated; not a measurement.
{"formula": "Ag3ZnGa7", "space_group": "C2/m", "property": "plasma frequency and Fermi velocity", "method": {"name": "r²SCAN", "program": "The DFT code and BoltzTraP2 26.3.1", "known_error": "In our tests on 28 metals, its plasma frequencies missed the measured ones by 13% in the median and were mostly too high, most of all in the magnets Fe and FeSn, at 1.7 and 2.6 times the measured."}, "notes": ["BoltzTraP2 interpolated the bands from 6440 irreducible k-points. The sums over the Fermi surface are at 300 K, without spin–orbit coupling. The plasma frequency is Drude's, unscreened. All electrons are taken to have one mean free path λ, which isn't calculated. Correlations that make electrons heavier are left out."], "structure": {"cell": {"a": 9.859, "b": 8.408, "c": 5.513, "beta": 117.82}, "sites": [["Ag", "2a", 0, 0, 0], ["Ag", "4h", 0, 0.1698, 0.5], ["Zn", "2b", 0, 0.5, 0], ["Ga", "2d", 0, 0.5, 0.5], ["Ga", "4i", 0.2447, 0, 0.9629], ["Ga", "8j", 0.1843, 0.2484, 0.2377]], "relaxed_in": "r²SCAN", "starting_structure": "a calculated one from the Alexandria database"}, "values": {"plasma_frequency_eV": 6.17, "rms_fermi_velocity_1e5_m_per_s": 9.42, "resistivity_times_mean_free_path_1e-16_ohm_m2": 12.8, "lowest_plasma_frequency_eV": 5.57, "highest_plasma_frequency_eV": 6.74, "resistivity_times_mean_free_path_along_best_axis_1e-16_ohm_m2": 11.1, "resistivity_times_mean_free_path_along_worst_axis_1e-16_ohm_m2": 15.4}, "ground_state": {"method": "r²SCAN", "program": "dft", "energy_above_hull_meV_per_atom": 123, "magnetic_order": "none"}, "notes_on_the_results": {"notes": ["The plasma frequency is 6.74 eV at 2° from c, 6.15 at 2° from the normal to the bc plane and 5.57 along b, with a root mean square of 6.17. On their own k-mesh, these sums have 0.30 states per eV and atom at the Fermi level.", "The resistivity times λ is 11.1 × 10⁻¹⁶ Ω m² along c, 12.8 normal to the bc plane and 15.4 along b, with a harmonic mean of 12.8."]}, "run_times": {"this_property": ["r²SCAN single point with band energies, 14 runs (11 atoms, 224 k-points): from 8 s (bands at 114 k-points) to 49 s (bands at 1,288 k-points) on 16 vCPUs, summing to 6.0 min.", "BoltzTraP2, band interpolation and Boltzmann transport, 4 runs (11 atoms, 6 bands): from 10 s (114 irreducible k-points) to 33 s (2,050 irreducible k-points) on 4 vCPUs (AMD EPYC), summing to 68 s.", "BoltzTraP2, band interpolation and Boltzmann transport (11 atoms, 6 bands, 6,440 irreducible k-points): 1.8 min on 32 vCPUs (Intel Xeon).", "Together these used 2.6 vCPU-hours."]}}